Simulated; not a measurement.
{"formula": "ZrAsO4", "space_group": "Cm", "property": "Seebeck coefficient against doping and temperature", "of": {"carriers": "electrons"}, "method": {"name": "Boltzmann equation at a constant relaxation time, on r²SCAN's bands with spin–orbit coupling", "program": "The DFT code and BoltzTraP2 26.3.1", "known_error": "In our only tests with gaps over 1 eV in r²SCAN, on three oxides and TiCoSb, whose gaps reach 2.2 eV, it fell short of all 14 measured coefficients, typically by a third."}, "notes": ["BoltzTraP2 interpolated the bands from 248 k-points that symmetry leaves distinct, and misses further points near the edges by about 1 meV.", "Each mass is that of one parabolic band with as many electrons and the same conductivity or Seebeck coefficient.", "The values without an axis are for grains of all orientations side by side. In so low a symmetry the axes are the conductivity's principal ones, which are found anew at each doping and temperature.", "While one sign of carrier conducts, the coefficient depends on how the relaxation time changes with energy, and not on its length. The second set of values has scattering in proportion to the density of states, which in doped crystals missed measurements by more, nearly always falling short, and sometimes had the wrong sign.", "The highest power factor is sought among the dopings of 10¹⁷ to 10²¹ per cm³ that give the coefficient the carriers' own sign, and leave the Fermi level within 0.5 eV of the gap.", "Doping only moves the Fermi level in the static crystal's bands, which is crude at 10²¹ per cm³. Phonon drag and polarons are left out, and whether the crystal can be so doped or so heated isn't calculated.", "The remaining notes are on the crystal's structure and ground state.", "The gap in r²SCAN is typically 20 to 30% too narrow, by our tests."], "values": {"net_doping_per_cm3": [1e+18, 1e+19, 1e+20, 1e+21], "seebeck_coefficient_microvolt_per_K": {"300 K": [-609, -412, -224, -79], "600 K": [-705, -507, -311, -129], "900 K": [-748, -550, -352, -159]}, "seebeck_coefficient_with_scattering_by_density_of_states_microvolt_per_K": {"300 K": [-530, -334, -155, -26], "600 K": [-634, -436, -242, -68], "900 K": [-688, -490, -293, -105]}, "seebeck_coefficient_by_axis_microvolt_per_K": {"best conducting": {"300 K": [-612, -415, -227, -79], "600 K": [-705, -507, -310, -126], "900 K": [-745, -546, -348, -153]}, "second": {"300 K": [-611, -414, -225, -72], "600 K": [-699, -500, -304, -119], "900 K": [-740, -542, -344, -150]}, "third": {"300 K": [-581, -384, -203, -126], "600 K": [-736, -538, -347, -184], "900 K": [-801, -604, -407, -219]}}, "conductivity_over_relaxation_time_1e18_per_ohm_m_s": {"300 K": [0.022, 0.22, 2.2, 18], "600 K": [0.017, 0.17, 1.7, 14], "900 K": [0.013, 0.13, 1.3, 11]}, "conductivity_over_relaxation_time_by_axis_1e18_per_ohm_m_s": {"best conducting": {"300 K": [0.034, 0.33, 3.3, 27], "600 K": [0.026, 0.26, 2.6, 22], "900 K": [0.02, 0.2, 1.9, 16]}, "second": {"300 K": [0.028, 0.28, 2.8, 22], "600 K": [0.022, 0.22, 2.1, 17], "900 K": [0.016, 0.16, 1.5, 13]}, "third": {"300 K": [0.0052, 0.052, 0.46, 3.5], "600 K": [0.0041, 0.041, 0.4, 3.8], "900 K": [0.0037, 0.037, 0.37, 3.6]}}, "fermi_level_above_the_conduction_band_bottom_eV": {"300 K": [-0.11, -0.05, 0.01, 0.13], "600 K": [-0.3, -0.18, -0.05, 0.1], "900 K": [-0.51, -0.33, -0.15, 0.05]}, "conductivity_mass_in_electron_masses": {"300 K": [1.3, 1.3, 1.3, 1.6], "600 K": [1.6, 1.6, 1.7, 2.0], "900 K": [2.2, 2.2, 2.2, 2.6]}, "seebeck_mass_in_electron_masses": {"300 K": [2.5, 2.5, 2.5, 2.7], "600 K": [2.6, 2.6, 2.6, 2.5], "900 K": [2.4, 2.4, 2.4, 2.2]}, "highest_power_factor_over_relaxation_time_1e10_W_per_m_K2_s": {"300 K": 13, "600 K": 26, "900 K": 28}, "doping_at_that_power_factor_per_cm3": {"300 K": 3e+20, "600 K": 6e+20, "900 K": 7e+20}, "seebeck_coefficient_at_that_power_factor_microvolt_per_K": {"300 K": -138, "600 K": -172, "900 K": -188}, "gap_of_these_bands_eV": 4.38}, "structure": {"cell": {"a": 8.721, "b": 6.669, "c": 6.525, "beta": 109.68}, "sites": [["Zr", "2a", 0, 0, 0], ["Zr", "2a", 0.4659, 0, 0.1937], ["As", "2a", 0.5447, 0, 0.7677], ["As", "2a", 0.9133, 0, 0.4271], ["O", "2a", 0.0278, 0, 0.689], ["O", "2a", 0.238, 0, 0.1572], ["O", "2a", 0.7157, 0, 0.3925], ["O", "2a", 0.7508, 0, 0.8863], ["O", "4b", 0.4712, 0.3129, 0.2909], ["O", "4b", 0.4924, 0.1815, 0.9395]], "relaxed_in": "r²SCAN", "starting_structure": "a calculated one from the Open Quantum Materials Database"}, "ground_state": {"method": "r²SCAN", "program": "dft", "energy_above_hull_meV_per_atom": 45, "magnetic_order": "none"}, "notes_on_the_results": {"notes": ["The bands have a gap of 4.38 eV, against a gap of 4.39 eV without spin–orbit coupling.", "Within 0.3 eV of their bottom, the conduction bands have minima at a point near k = (0.67, 0, −0.2) (2 valleys), at a point near k = (0, 0.36, 0) (2 valleys, in one spin–orbit branch, 0.13 eV higher) and at a point near k = (0, 0.36, 0) (2 valleys, in one spin–orbit branch, 0.15 eV higher). Here k is in the reciprocal axes of the conventional cell. Valleys with a barrier of under 15 meV between them count as one. Where the coupling parts the spins, a valley that is named for a point may lie beside it."]}, "run_times": {"this_property": ["r²SCAN+SOC single point with band energies, 2 runs (12 atoms, 48 k-points): 22 s (bands at 72 k-points) and 55 s (bands at 216 k-points) on 16 vCPUs (AMD EPYC).", "BoltzTraP2, band interpolation and Boltzmann transport (12 atoms, 22 bands, 248 irreducible k-points): 7 s on 4 vCPUs (AMD EPYC).", "BoltzTraP2, band interpolation and search for valleys (12 atoms, 22 bands, 248 irreducible k-points): 3 s on 4 vCPUs (AMD EPYC).", "Together these used 21 vCPU-minutes."]}}